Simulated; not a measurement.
{"formula": "Ca3Al2(SeO3)6", "space_group": "R-3c", "property": "lattice thermal conductivity", "of": {"temperature_K": 600}, "method": {"name": "the phonons' Boltzmann equation with three-phonon, four-phonon and isotope scattering, and wave-like tunnelling between branches, on forces from r²SCAN", "program": "The DFT code, phono3py 4.13 and FourPhonon 1.3, with our own scripts for the force constants", "known_error": "In our test of r²SCAN near 300 K on 7 crystals with such strongly damped phonons, it was typically a factor of 1.4 from the measured value, and mostly too low."}, "notes": ["The crystal is taken as perfectly ordered, and any mixing of its elements on one kind of site, as in a solid solution, would usually lower the conductivity, and greatly if their masses differ widely.", "The conductivity is a mean over directions, for the perfect lattice as it is at 0 K, whether or not that survives to this temperature.", "The force constants were fitted to the forces in 26 randomly displaced supercells, with Born charges found by perturbation theory with r²SCAN.", "The strongest bonds set the cubic forces' share, which says little of a loosely held atom.", "The carriers' medians are weighted by the heat that each mode carries, and that of the free path needn't be the product of the other two. These medians follow whichever modes still carry the heat, so more scattering can raise them.", "Branches are counted from the lowest at each wavevector.", "The phonons' mesh has 75 wavevectors, and a listed mode's share of the heat is that of all its equivalent wavevectors together. The modes nearest Γ also stand for the longer waves that the mesh misses, so their shares, and those of the lowest frequencies, depend on the mesh.", "Tunnelling between branches is in the conductivity, and is left out of the shares of the heat and of the medians.", "An element's sites are numbered in the order in which the structure lists them.", "Wavevectors q are in the reciprocal axes of the conventional cell.", "The remaining notes are on the crystal's structure and ground state.", "The gap in r²SCAN is typically 20 to 30% too narrow, by our tests."], "caution": "Some of these results are doubtful; see the notes after them.", "values": {"conductivity_W_per_m_K": 1.8, "conductivity_by_axis_W_per_m_K": {"a": 1.9, "b": 1.9, "c": 1.5}, "isotopically_pure_conductivity_W_per_m_K": 1.8, "conductivity_in_100_nm_grains_W_per_m_K": 1.5, "conductivity_by_axis_within_one_100_nm_grain_W_per_m_K": {"a": 1.7, "b": 1.7, "c": 1.2}, "frequency_below_which_heat_is_carried_in_100_nm_grains_cm-1": {"50%": 52, "90%": 125}, "percent_of_heat_by_the_lowest_three_branches_in_100_nm_grains": 62, "lattice_thermal_diffusivity_mm2_per_s": 0.64, "isochoric_heat_capacity_MJ_per_m3_K": 2.79, "heat_carriers": {"median_free_path_nm": 19, "median_speed_km_per_s": 2.9, "median_lifetime_ps": 5.6, "percent_of_heat_capacity_that_carries_half_the_heat": 0.4}, "frequency_below_which_heat_is_carried_cm-1": {"50%": 51, "90%": 105}, "percent_of_heat_by_frequency_cm-1": {"0 to 40": 33, "40 to 60": 33, "60 to 80": 18, "80 to 100": 6, "100 to 120": 2, "120 to 140": 2, "140 to 160": 1, "160 to 180": 1, "180 to 200": 0, "over 200": 5}, "percent_of_heat_by_branch": {"1": 21, "2": 22, "3": 24, "4": 5, "5": 11, "6": 2, "7 to 174": 15}, "modes_that_carry_the_most_heat": [{"branch": 3, "at": "q = (1/5, 0, 0)", "equivalent_wavevectors": 6, "frequency_cm-1": 52, "speed_km_per_s": 5.3, "lifetime_ps": 7.0, "percent_of_heat": 12.2}, {"branch": 2, "at": "q = (1/5, 0, 0)", "equivalent_wavevectors": 6, "frequency_cm-1": 30, "speed_km_per_s": 3.3, "lifetime_ps": 12, "percent_of_heat": 8.2}, {"branch": 1, "at": "q = (1/5, 0, 0)", "equivalent_wavevectors": 6, "frequency_cm-1": 29, "speed_km_per_s": 3.1, "lifetime_ps": 10, "percent_of_heat": 6.2}, {"branch": 5, "at": "q = (1/5, 0, 1)", "equivalent_wavevectors": 6, "frequency_cm-1": 69, "speed_km_per_s": 5.0, "lifetime_ps": 3.9, "percent_of_heat": 5.3}, {"branch": 5, "at": "q = (0, 1/5, 1)", "equivalent_wavevectors": 6, "frequency_cm-1": 62, "speed_km_per_s": 4.3, "lifetime_ps": 4.3, "percent_of_heat": 4.5}, {"branch": 2, "at": "q = (0, 1/5, 1)", "equivalent_wavevectors": 6, "frequency_cm-1": 45, "speed_km_per_s": 3.4, "lifetime_ps": 6.5, "percent_of_heat": 4.2}, {"branch": 3, "at": "q = (0, 0, 1)", "equivalent_wavevectors": 2, "frequency_cm-1": 35, "speed_km_per_s": 3.9, "lifetime_ps": 12, "percent_of_heat": 4.0}, {"branch": 1, "at": "q = (0, 1/5, 1)", "equivalent_wavevectors": 6, "frequency_cm-1": 33, "speed_km_per_s": 2.6, "lifetime_ps": 10, "percent_of_heat": 3.9}], "heat_capacity_weighted_anharmonic_linewidth_percent_of_frequency": 4.0, "cubic_forces_at_classical_thermal_displacements_percent_of_harmonic": 21, "four_phonon_percent_of_heat_carrying_phonons_scattering": 7, "tunnelling_percent_of_conductivity": 32}, "structure": {"cell": {"a": 8.452, "c": 38.106}, "sites": [["Ca", "18e", 0.4112, 0, 0.25], ["Al", "6a", 0, 0, 0.25], ["Al", "6b", 0, 0, 0], ["Se", "36f", 0.0058, 0.2905, 0.8039], ["O", "36f", 0.0504, 0.1982, 0.0305], ["O", "36f", 0.057, 0.2263, 0.3899], ["O", "36f", 0.0925, 0.213, 0.2207]], "relaxed_in": "r²SCAN", "starting_structure": "a guess, made by putting other elements into another crystal's structure, and relaxing or resizing it with learned potentials"}, "ground_state": {"method": "r²SCAN", "program": "dft", "energy_above_hull_meV_per_atom": 0, "magnetic_order": "none"}, "notes_on_the_results": {"notes": ["The conductivity would be 5% higher without four-phonon scattering, and unchanged in the relaxation-time approximation.", "Our own correction for the longest sound waves, which phono3py's mesh samples poorly, gives 16% of the conductivity.", "The grains' walls are taken to scatter every phonon. The conductivity in grains includes 0.57 W/(m K) of tunnelling, which was calculated again with the walls' scattering added to the modes' widths. The values by axis within one grain include tunnelling.", "Tunnelling isn't calculated again for the mean values without four-phonon scattering and with one isotope of each element, but is held at 0.57 W/(m K).", "By the fitted force constants, the lowest optical mode at Γ is 69 cm⁻¹, moving the atoms mostly perpendicular to c, with 47% of its kinetic energy on Se, 34% on O (14% on O2 and 11% on O3) and 16% on Ca; and the lowest mode of the waves that double the cell, at q = (0, 0, 3/2), is 42 cm⁻¹, moving the atoms mostly perpendicular to c, with 51% of its kinetic energy on Se, 31% on O (11% on O2 and 10% on O1) and 13% on Ca. A mode can be low because its atoms are heavy, so these shares needn't show which atom is held most loosely.", "At 600 K its phonons are strongly damped. Heat then also shifts their frequencies, which is left out, and can change the value by a third or more.", "A separate calculation of its harmonic spectrum, by frozen waves, found no imaginary mode at its own wavevectors."]}, "run_times": {"this_property": ["Drawing of randomly displaced supercells: 5 s on 4 vCPUs (AMD EPYC).", "r²SCAN single point, 30 runs: from 15 s (174 atoms, 2 k-points) to 3.2 min (290 atoms, 4 k-points) on 16 vCPUs, summing to 25 min.", "r²SCAN DFPT permittivity and Born charges with their ground state (58 atoms, 16 k-points, further k-points of its own for the field's response): 30 s on 16 vCPUs (Intel Xeon).", "phono3py and FourPhonon, phonon Boltzmann transport with three-phonon scattering and randomly sampled four-phonon processes, after a fit of force constants to given forces (58 atoms, 75 three-phonon q-points): 6.5 min on 16 vCPUs (AMD EPYC).", "Together these used 8.6 vCPU-hours."]}}